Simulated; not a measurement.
{"material": "amorphous Si₅₉Al₃₁Ca₁₀ oxide", "nominal_atomic_percent": {"Al": 11.29, "Ca": 3.64, "O": 63.57, "Si": 21.49}, "how_its_cells_were_made": "The learned potential PET-MAD-S 1.6 cooled 6 melts of about 101 atoms (starting temperature 3900 to 4400 K) at 85 to 97 K/ps, with its pressure corrected to DFT's, to 45% of their starting temperature, and then to 300 K in a few ps. VASP, in r²SCAN+rVV10 without spin, then relaxed each glass's atoms and volume at 0 K. Springs kept the hot anions from pairing. So fast a quench leaves more disorder than a real glass has, and the composition may really crystallise or unmix.", "cell": "Number 1 of 6. One cell's values scatter about the glass's.", "atoms_in_the_cell": {"Al": 12, "Ca": 4, "O": 66, "Si": 22}, "structure": {"method": "A learned potential's quench, last relaxed in r²SCAN+rVV10 by our DFT code.", "cubic_cell_side_angstrom": 11.565, "positions_angstrom": {"Al": [[1.37, 8.91, 6.52], [9.14, 2.68, 3.32], [2.05, 9.92, 11.07], [4.51, 9.89, 4.84], [3.86, 4.91, 3.54], [1.51, 7.32, 0.96], [6.45, 0.85, 3.9], [9.19, 5.33, 1.73], [7.57, 3.58, 10.26], [6.48, 6.6, 2.66], [7.73, 9.71, 7.64], [9.92, 2.26, 0.48]], "Ca": [[8.17, 2.52, 6.74], [3.14, 11.52, 8.48], [0.74, 6.87, 9.56], [1.44, 1.41, 1.0]], "O": [[7.1, 5.82, 4.03], [1.96, 7.98, 5.23], [11.45, 1.85, 9.19], [6.25, 1.46, 5.53], [4.96, 8.64, 8.13], [7.24, 10.57, 1.5], [1.05, 7.67, 2.6], [9.97, 8.42, 9.59], [5.32, 6.32, 7.03], [7.09, 11.23, 7.1], [10.92, 10.83, 9.08], [3.44, 3.37, 2.86], [4.93, 5.76, 2.26], [9.57, 11.06, 5.03], [9.2, 6.06, 5.62], [3.39, 9.72, 9.93], [7.8, 9.8, 9.34], [1.54, 11.54, 10.24], [7.17, 8.29, 6.88], [8.69, 1.06, 0.86], [7.93, 7.82, 11.13], [6.27, 8.3, 2.55], [7.64, 5.3, 10.26], [3.96, 2.11, 0.65], [5.05, 1.19, 7.91], [10.53, 1.56, 3.39], [9.68, 10.75, 2.42], [1.1, 8.49, 11.23], [4.97, 8.37, 5.43], [2.17, 10.63, 1.12], [11.52, 3.24, 0.59], [1.07, 5.78, 0.13], [10.1, 5.52, 0.3], [4.5, 11.09, 6.13], [8.17, 1.12, 3.63], [0.09, 6.37, 4.72], [5.95, 10.66, 3.81], [11.37, 4.45, 9.83], [11.03, 0.82, 11.5], [6.31, 3.22, 11.43], [9.75, 3.39, 7.86], [9.29, 2.93, 10.44], [4.0, 4.65, 0.05], [4.7, 10.31, 1.56], [5.63, 1.78, 2.74], [2.47, 5.83, 3.74], [0.25, 10.09, 5.87], [2.72, 7.25, 8.87], [9.57, 9.64, 7.18], [7.56, 5.96, 1.32], [4.77, 4.66, 4.97], [5.62, 6.69, 11.43], [9.64, 6.31, 3.05], [4.32, 2.76, 9.77], [8.68, 3.66, 4.65], [3.15, 0.79, 2.62], [3.24, 7.18, 0.82], [6.9, 2.85, 8.78], [3.23, 9.99, 3.68], [2.63, 9.59, 7.53], [0.25, 8.44, 7.87], [9.95, 8.42, 4.77], [4.82, 3.78, 7.41], [7.06, 4.55, 6.32], [9.26, 10.08, 11.5], [9.17, 3.52, 1.81]], "Si": [[3.42, 8.64, 8.67], [3.29, 10.72, 2.28], [7.2, 6.41, 11.31], [10.29, 9.74, 5.62], [4.37, 6.09, 0.7], [8.02, 5.1, 5.1], [10.14, 6.8, 4.5], [5.43, 4.87, 6.37], [5.61, 7.9, 6.82], [1.45, 7.01, 4.03], [5.31, 2.71, 8.49], [8.73, 11.05, 1.1], [10.65, 9.36, 8.46], [9.6, 0.25, 3.61], [11.55, 0.45, 10.02], [10.48, 3.19, 9.22], [4.72, 3.23, 11.29], [11.44, 4.73, 11.49], [6.07, 9.86, 2.3], [4.13, 2.06, 2.31], [8.68, 9.03, 10.42], [5.74, 0.39, 6.64]]}}, "density": {"method": "The volume that VASP's r²SCAN+rVV10 gave after the learned potential's quench.", "known_error": "It was 4% from the measured density (root mean square) in 45 oxide glasses and dense films.", "g_per_cm3": 2.32}, "thermal_conductivity": {"method": "Calculated by the harmonic theory of Allen and Feldman, in r²SCAN+rVV10 without spin, by our plane-wave PAW DFT code. That relaxed the cell's atoms again at its volume, to 0.003 eV/Å, and found its force constants by perturbation theory, at 500 eV and Γ. They were interpolated to 4×4×4 wavevectors, with the long-ranged forces of the Born charges. A mode's diffusivity sums its couplings to the others by the heat flux, and we gave that sum's delta function a Gaussian's standard deviation of 1.4 meV, which is four spacings of the lower half of the modes. The modes have Bose–Einstein statistics, and the structure is frozen at every temperature. Anharmonicity, the long free paths of sound waves, any electrons' heat and a film's interfaces are left out.", "known_error": "It usually reads low, and it failed its check on films. For about 55 bulk oxide glasses at room temperature, it gave a median 0.8 of the measured value, and 0.65 to 1.1 for eight in ten. About a quarter of those were measured as diffusivities, which we multiplied by our own heat capacities. For 19 oxide and nitride films the median was 0.8 too, but that range was 0.5 to 1.6, and it predicted the changes between one laboratory's films no better than assuming none. In–Zn and In–Ga–Zn oxides read 0.45 to 0.75, and no oxide of Hf or Zr could be checked. Other temperatures are nearly unchecked, and the cold values can be much lower still, as Si₃N₄'s was at 100 K.", "at_300_k_w_per_m_k": 0.832, "along_x_y_and_z_at_300_k_w_per_m_k": [0.68, 0.983, 0.832], "by_temperature_w_per_m_k": {"100 K": 0.413, "150 K": 0.574, "200 K": 0.688, "250 K": 0.77, "300 K": 0.832, "400 K": 0.915, "500 K": 0.967, "600 K": 1.0}}, "dielectric_response": {"method": "Perturbation theory in r²SCAN+rVV10 by our DFT code, on a shifted 2×2×2 mesh, with the ions' part from the harmonic modes at Γ. One soft mode can dominate that part in a cell.", "known_error": "These weren't themselves checked against measurements. In 356 oxide cells both constants were a median 2% above those of a method in VASP, whose static constant erred by about 25% against measured oxides. That one was 1.6 to 1.8 times too high for five of nine films with much La or Zr, and only 0.4 to 0.6 of the four highest measured constants, those of Nb₂O₅, SrTa₂O₆, LaLuO₃ and a bismuth borate.", "electronic_dielectric_constant": 2.25, "static_dielectric_constant": 6.55, "mean_born_charges_e": {"Al": 2.64, "Ca": 2.32, "O": -1.64, "Si": 3.06}}, "run_times": ["r²SCAN+rVV10 relaxation, perturbation theory with a field and Allen–Feldman sums in our DFT code (104 atoms): 533 s on 16 vCPUs (AMD EPYC)."]}